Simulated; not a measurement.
{"reaction": "Si(NCO)4 + HF → SiF(NCO)3 + HNCO", "what": "Exchange of NCO in tetrakis(isocyanato)silane with HF, in the gas", "ligands": {"NCO": "isocyanato"}, "about": "Each species is calculated as one uncharged molecule in vacuum, in its lowest form found, whatever its form in a real solid, liquid or vapour. Molecules are chosen to fill series, and some have never been made.", "series": ["Exchange of X in SiX4 with HF, in the gas", "Exchange of NCO in Si(NCO)4 with a co-reactant, in the gas"], "method": {"program": "The DFT code, in Gaussian basis sets, with all electrons and scalar relativity (X2C).", "structures": "Shapes, conformers and spins were searched with the learned potential OrbMol-v2. The lowest few of each spin were then relaxed in PBE0-D3(BJ), which also gave the harmonic vibrations. That used x2c-TZVPPall on C and H, and the energies' basis on other atoms.", "energies": "Single points on those structures, each with a search for lower electronic states, in x2c-TZVPPall (quadruple zeta from K on) with added diffuse functions, and with no counterpoise correction. Open shells are unrestricted, and so is a singlet where that lowers it. Each species has the spin that is lowest in ωB97M-V, which is the main method. ωB97M(2) is a double hybrid.", "CCSD(T)": "On restricted Hartree–Fock orbitals, in x2c-TZVPPall, plus MP2's change on going to x2c-QZVPPall with added diffuse functions. Hf to Hg instead have cc-pwCVTZ-PP and cc-pwCVQZ-PP, with core potentials. The valence is correlated, with any shells just under it, and the rest is frozen. It isn't extrapolated to a complete basis.", "thermal_terms": "An ideal gas at 1 bar, of rigid rotors with PBE0-D3(BJ)'s unscaled harmonic vibrations. The entropy of modes under about 100 cm⁻¹ is damped by Grimme's formula. Only one conformer counts, so entropies and free energies of floppy molecules are rough. All the methods share these terms, and the spin–orbit shift.", "charges_and_bond_orders": "Intrinsic charges and spin populations come from the DFT code's own form of intrinsic atomic orbitals, and bond orders are Wiberg–Mayer indices in similar orbitals.", "spin_orbit_coupling": "Only degenerate radicals' first-order lowering is counted, from their PBE0 orbitals, or for a free atom from the DFT code's built-in PBE atom."}, "check_against_measurements": "This reaction counts as unchecked, as the check had too few cases like it. On 30 measured exchange enthalpies (nearly all the mean, per ligand, of replacing all of a centre's halides, methyls or hydrides with HF or water), ωB97M-V is off by a mean of 5 kJ/mol (11%), and passes the marks that were set beforehand.", "check_of_the_search": "Of 139 random reactions that were searched again, with 2.5 times the effort and other random starts, 0 of 263 species and 2 of 32 saddles came out over 4 kJ/mol lower. The largest fall in a barrier was 41 kJ/mol (13%). The reaction enthalpies moved by a mean of 0.1 kJ/mol (0.04%). That leaves out 1 whose repeat hadn't ended.", "products_less_reactants": {"enthalpy_at_298_K_kJ_per_mol": {"ωB97M-V": -51.5, "PBE0-D3(BJ)": -44.7, "r²SCAN-D4": -54.7, "ωB97M(2)": -47.7, "CCSD(T)": -49.2}, "agreement": "The 5 values agree on its sign. They span 10 kJ/mol, or 19% of ωB97M-V's.", "its_parts_kJ_per_mol": {"ωB97M-V electronic energy": -50.3, "spin–orbit shift": 0.0, "PBE0-D3(BJ) zero-point energy": 2.0, "heating to 298 K": -3.1}, "PBE0-D3(BJ)_entropy_at_298_K_J_per_mol_K": 39, "ωB97M-V_Gibbs_energy_at_1_bar_kJ_per_mol": {"298 K": -63, "500 K": -72, "700 K": -81}, "D3(BJ)_dispersion's_part_of_PBE0's_value_kJ_per_mol": 6.0}, "barrier": {"path": "One step, in the reactant's spin, in which one molecule of the co-reactant binds to the centre, and passes a hydrogen to the leaving ligand's donor atom. No other mechanism was searched, and one may be faster. Any complex of the two reactants isn't calculated here. Where a Lewis acid meets a base such as NH3 or H2O, the barrier from their complex can be higher by 100 kJ/mol or more.", "search": "It's the lowest found in 40 tries with the learned potential OrbMol-v2, refined in PBE0-D3(BJ). Only the potential's own saddle, which lies close by, was followed downhill to both sides.", "check_against_measurements": "This kind of step is unchecked, as the check had no such case. A check on 9 measured activation energies (of β-hydride elimination from alkyls of B, Al and Ga, and of the decay of SiH4, Si2H6 and GeH4) missed its marks, as only 5 gave a saddle in PBE0. With ωB97M-V added for such saddles, 9 of the same cases give one, and ωB97M-V is off by a mean of 10 kJ/mol (6.3%), and most on Si2H6, whose saddle lies under its products. Its changes between like molecules are 83% off, and too few are clear for a verdict.", "from_the_separate_reactants_to_the_saddle_without_tunnelling": {"enthalpy_at_298_K_kJ_per_mol": {"ωB97M-V": 89.7, "PBE0-D3(BJ)": 91.5, "r²SCAN-D4": 80.9, "ωB97M(2)": 94.9, "CCSD(T)": 100.5}, "agreement": "The 5 values agree on its sign. They span 20 kJ/mol, or 22% of ωB97M-V's.", "its_parts_kJ_per_mol": {"ωB97M-V electronic energy": 96.3, "spin–orbit shift": 0.0, "PBE0-D3(BJ) zero-point energy": -0.2, "heating to 298 K": -6.5}, "PBE0-D3(BJ)_entropy_at_298_K_J_per_mol_K": -154, "ωB97M-V_Gibbs_energy_at_1_bar_kJ_per_mol": {"298 K": 136, "500 K": 167, "700 K": 198}, "D3(BJ)_dispersion's_part_of_PBE0's_value_kJ_per_mol": -6.8}, "saddle_in_PBE0-D3(BJ)": {"imaginary_wavenumber_cm⁻¹": 842, "breaking": [{"bond": "F–H", "length_Å": 1.279, "order": 0.26}, {"bond": "Si–N", "length_Å": 1.853, "order": 0.51}], "forming": [{"bond": "N–H", "length_Å": 1.156, "order": 0.51}, {"bond": "Si–F", "length_Å": 1.925, "order": 0.32}], "moving_hydrogen's_intrinsic_charge_e": 0.42, "centre's_intrinsic_charge_e": 1.69, "atoms_Å": "Si 0.000 0.000 0.000; O -2.111 -3.104 1.068; C -1.307 -2.325 0.771; N -0.416 -1.576 0.471; O 3.836 -0.817 0.412; C 2.763 -0.537 0.063; N 1.682 -0.238 -0.360; O -0.966 2.806 2.534; C -0.465 2.017 1.849; N 0.128 1.224 1.168; O 0.853 0.750 -3.758; C 0.266 0.630 -2.783; N -0.366 0.505 -1.745; F -1.874 0.408 -0.175; H -1.451 0.620 -1.363"}}, "rates": {"method": "Transition-state theory for this one path, with no tunnelling or recrossing, for a free precursor molecule in 100 Pa of the co-reactant. It's capped where the step or its reverse would outrun the collisions of hard spheres 5 Å across. Where the two bind by over about 90 kJ/mol, most of the precursor can be held as their complex, and reacts more slowly than this. It's the forward rate alone, in the high-pressure limit, so a small molecule at a reactor's pressure can be far slower, and a surface far faster. The rates aren't checked against measurements, and an error of 10 kJ/mol changes one 8-fold at 300 °C. The methods share their entropies, whose error can be tenfold too, and isn't in the spread.", "200 °C": {"log10_of_the_rate_per_s": {"ωB97M-V": -8.0, "PBE0-D3(BJ)": -8.2, "r²SCAN-D4": -7.0, "ωB97M(2)": -8.5, "CCSD(T)": -9.1}, "spread_across_methods_in_powers_of_ten": 2.2, "in_ωB97M-V": {"set_by": "the saddle", "ΔH_kJ_per_mol": 89, "log10_of_the_prefactor_of_exp(−ΔH/RT)_per_s": 1.8}}, "300 °C": {"log10_of_the_rate_per_s": {"ωB97M-V": -6.1, "PBE0-D3(BJ)": -6.3, "r²SCAN-D4": -5.4, "ωB97M(2)": -6.6, "CCSD(T)": -7.1}, "spread_across_methods_in_powers_of_ten": 1.8, "in_ωB97M-V": {"set_by": "the saddle", "ΔH_kJ_per_mol": 89, "log10_of_the_prefactor_of_exp(−ΔH/RT)_per_s": 1.9}}, "400 °C": {"log10_of_the_rate_per_s": {"ωB97M-V": -4.9, "PBE0-D3(BJ)": -5.0, "r²SCAN-D4": -4.2, "ωB97M(2)": -5.3, "CCSD(T)": -5.7}, "spread_across_methods_in_powers_of_ten": 1.5, "in_ωB97M-V": {"set_by": "the saddle", "ΔH_kJ_per_mol": 89, "log10_of_the_prefactor_of_exp(−ΔH/RT)_per_s": 2.0}}}, "species": [{"species": "Si(NCO)4", "name": "tetrakis(isocyanato)silane", "formula": "C4N4O4Si", "spin": "singlet", "starts_relaxed": {"by the learned potential": 32, "by DFT, until clearly higher": 2}, "in_PBE0-D3(BJ)": {"bonds_to_the_centre": [{"ligand": "NCO", "count": 4, "distances_Å": {"Si–N": 1.683}, "bond_order": 0.78, "relaxed_force_constant_N_per_m": 415, "ligand's_intrinsic_charge_e": -0.42}], "angles_degrees": {"N–Si–N": [107, 111]}, "centre's_charge_e": {"intrinsic": 1.68, "Bader": 3.26}, "dipole_moment_D": 0.01, "highest_filled_level_eV": -9.16, "orbital_gap_eV": 8.43, "zero_point_energy_kJ_per_mol": 151.1, "entropy_at_298_K_J_per_mol_K": 488, "strongest_harmonic_infrared_bands_[cm⁻¹,km/mol]": [[722, 637], [732, 366], [1533, 352], [2394, 838], [2404, 6254]], "atoms_Å": "Si 0.000 0.000 0.000; O -2.829 -2.726 0.544; C -1.898 -2.044 0.434; N -0.908 -1.377 0.336; O 3.928 -0.013 0.540; C 2.783 -0.165 0.432; N 1.608 -0.370 0.336; O -1.004 2.510 2.900; C -0.758 1.894 1.949; N -0.519 1.297 0.940; O -0.085 0.239 -3.957; C -0.123 0.320 -2.801; N -0.180 0.450 -1.612"}}, {"species": "HF", "name": "hydrogen fluoride", "formula": "HF", "smiles": "F", "spin": "singlet"}, {"species": "SiF(NCO)3", "name": "fluorotris(isocyanato)silane", "formula": "C3FN3O3Si", "spin": "singlet", "starts_relaxed": {"by the learned potential": 32, "by DFT, until clearly higher": 3}, "in_PBE0-D3(BJ)": {"bonds_to_the_centre": [{"ligand": "F", "count": 1, "distances_Å": {"Si–F": 1.574}, "bond_order": 0.67, "relaxed_force_constant_N_per_m": 565, "ligand's_intrinsic_charge_e": -0.55}, {"ligand": "NCO", "count": 3, "distances_Å": {"Si–N": 1.677}, "bond_order": 0.79, "relaxed_force_constant_N_per_m": 420, "ligand's_intrinsic_charge_e": -0.42}], "angles_degrees": {"F–Si–N": [108, 109], "N–Si–N": [110, 111]}, "centre's_charge_e": {"intrinsic": 1.81, "Bader": 3.28}, "dipole_moment_D": 0.08, "highest_filled_level_eV": -9.32, "orbital_gap_eV": 8.59, "zero_point_energy_kJ_per_mol": 121.3, "entropy_at_298_K_J_per_mol_K": 462, "strongest_harmonic_infrared_bands_[cm⁻¹,km/mol]": [[732, 790], [948, 204], [1544, 275], [2408, 4769], [2467, 404]], "atoms_Å": "Si 0.000 0.000 0.000; F -1.107 1.118 0.049; O -0.427 -2.549 3.021; C -0.407 -1.875 2.079; N -0.419 -1.206 1.087; O -0.224 -2.065 -3.390; C -0.094 -1.362 -2.477; N 0.064 -0.610 -1.561; O 3.572 1.732 0.242; C 2.535 1.220 0.309; N 1.470 0.687 0.424"}}, {"species": "HNCO", "name": "isocyanic acid", "formula": "CHNO", "smiles": "N=C=O", "spin": "singlet"}], "run_times": ["search over shapes, conformers and spins, with the learned potential OrbMol-v2, 4 runs (2 to 13 atoms): 10 to 75 s each on 4 vCPUs (AMD EPYC).", "PBE0-D3(BJ) relaxations and vibrations, in the DFT code, 2 runs (11 to 13 atoms): 137 to 157 s each on 8 vCPUs (AMD EPYC).", "single points in four functionals, with PBE0's charges and bond orders, in the DFT code, 3 runs (11 to 15 atoms): 58 to 105 s each on 8 vCPUs (AMD EPYC).", "PBE0-D3(BJ) relaxations and vibrations, in the DFT code, 2 runs (2 to 4 atoms): 4 to 28 s each on 4 vCPUs (AMD EPYC).", "single points in four functionals, with PBE0's charges and bond orders, in the DFT code, 2 runs (2 to 4 atoms): 9 to 16 s each on 4 vCPUs (AMD EPYC).", "CCSD(T) in a triple-zeta basis, and MP2 in a quadruple-zeta one, in the DFT code, 2 runs (11 to 13 atoms): 190 to 434 s each on 16 vCPUs (AMD EPYC).", "CCSD(T) in a triple-zeta basis, and MP2 in a quadruple-zeta one, in the DFT code, 2 runs (2 to 4 atoms): 3 to 8 s each on 4 vCPUs (AMD EPYC).", "search for the saddle point, with the learned potential OrbMol-v2 (15 atoms): 354 s on 4 vCPUs (AMD EPYC).", "PBE0-D3(BJ) saddle search and vibrations, in the DFT code (15 atoms): 153 s on 8 vCPUs (AMD EPYC).", "CCSD(T) in a triple-zeta basis, and MP2 in a quadruple-zeta one, in the DFT code (15 atoms): 540 s on 32 vCPUs (AMD EPYC)."]}